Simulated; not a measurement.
{"formula": "Cs2RbMgBr5", "space_group": "Immm", "property": "effective masses", "method": {"name": "r²SCAN+rVV10 without spin–orbit coupling or phonons, as the bare bands' conductivity masses, averaged over each edge's carriers at 300 K", "program": "The DFT code and BoltzTraP2 26.3.1", "known_error": "In our tests against HSE06 with spin–orbit coupling, r²SCAN's mean masses were 8% off for the electrons of 12 semiconductors and 13% off for the holes of nine, which were mostly too light."}, "notes": ["A carrier's mass is the harmonic mean over directions.", "The distance to the next band is the least at one k-point, among the states within 0.1 eV of the edge.", "Values are capped at 50 mₑ. A heavier mass is only rough, and the interpolation's noise can make it far too light.", "The remaining notes are on the crystal's structure and ground state.", "The gap of a halide in r²SCAN+rVV10 is typically 25 to 35% too narrow, by our tests."], "structure": {"cell": {"a": 5.221, "b": 7.768, "c": 16.758}, "sites": [["Cs", "4i", 0, 0, 0.2908], ["Rb", "2b", 0, 0.5, 0.5], ["Mg", "2d", 0.5, 0, 0.5], ["Br", "2c", 0.5, 0.5, 0], ["Br", "8l", 0, 0.2516, 0.1131]], "relaxed_in": "r²SCAN+rVV10", "starting_structure": "a calculated one from the Alexandria database"}, "values": {"electron_mass_mₑ": 0.4, "electron_masses_by_direction_mₑ": {"along a": 0.37, "along c": 0.41, "along b": 0.41}, "electron_density_of_states_mass_mₑ": 0.39, "effective_density_of_conduction_states_at_300_K_per_cm3": 6.1e+18, "conduction_bottom_at": "Γ", "distance_to_the_next_conduction_band_eV": 0.96, "hole_mass_mₑ": 1.9, "hole_masses_by_direction_mₑ": {"along b": 0.67, "along a": 18, "along c": "over 50"}, "hole_density_of_states_mass_mₑ": 5.0, "effective_density_of_valence_states_at_300_K_per_cm3": 2.8e+20, "valence_top_at": "Γ", "distance_to_the_next_valence_band_eV": 0.04}, "ground_state": {"method": "r²SCAN+rVV10", "program": "dft", "energy_above_hull_meV_per_atom": 51, "magnetic_order": "none"}, "notes_on_the_results": {"notes": ["Holes, whose edge lies at Γ: 0.67 mₑ along b, 18.1 along a and 91 along c, with a harmonic mean of 1.92. Their density-of-states mass, with all bands and valleys, is 4.99 mₑ. At the edge's own wavevector, the next band lies 0.12 eV lower. Among the states within 0.1 eV of the edge, that vertical distance falls to about 0.04 eV."]}, "run_times": {"this_property": ["r²SCAN+rVV10 single point with band energies, 2 runs (9 atoms, 24 k-points): 10 s (bands at 35 k-points) and 12 s (bands at 34 k-points) on 4 vCPUs (Intel Xeon).", "r²SCAN+rVV10 single point with band energies, 4 runs (9 atoms, 24 k-points): from 10 s (bands at 254 k-points) to 19 s (bands at 320 k-points) on 16 vCPUs (Intel Xeon), summing to 56 s.", "BoltzTraP2, band interpolation and Boltzmann transport (9 atoms, 5 bands, 477 irreducible k-points): 11 s on 4 vCPUs (Intel Xeon).", "Together these used 17 vCPU-minutes."]}}